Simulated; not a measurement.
{"formula": "Nb3VRu2", "space_group": "Cmmm", "property": "Mössbauer parameters", "of": {"nucleus": "99Ru"}, "method": {"name": "r²SCAN", "program": "dft", "known_error": "In our tests its isomer shifts missed 11 measured ones by 0.06 mm/s on average, of a range of 1.9."}, "notes": ["The parameters are for atoms at rest. Velocities are for the γ ray of 89.4 keV. The coupling is eQVzz, for the excited level's tabulated quadrupole moment Q of +231 mb (Stone, IAEA, INDC(NDS)-0833, 2021).", "The isomer shift is against Ru metal, from the density at the nucleus by a straight line that is fitted to the measured shifts of 11 sites. Four of those are complex ions, which we calculated in salts of our own choice. We haven't compared this nucleus's calculated couplings with measured ones."], "structure": {"cell": {"a": 4.463, "b": 13.418, "c": 3.136}, "sites": [["Nb", "2a", 0, 0, 0], ["Nb", "4i", 0, 0.3373, 0], ["V", "2c", 0.5, 0, 0.5], ["Ru", "4j", 0, 0.1684, 0.5]], "relaxed_in": "r²SCAN", "starting_structure": "a calculated one from the Alexandria database"}, "values": {"sites": {"Ru": {"isomer_shift_mm_per_s": 0.08, "quadrupole_coupling_mm_per_s": 0.26, "Vzz_1e21_V_per_m2": 3.42, "asymmetry": 0.01, "Vzz_axis": "along c"}}}, "ground_state": {"method": "r²SCAN", "program": "dft", "energy_above_hull_meV_per_atom": 16, "magnetic_order": "none"}, "notes_on_the_results": {"notes": ["By Löwdin's projections, Ru's d orbitals hold 7.29 electrons, and dxy + dx²−y² − (dxz + dyz)/2 − dz² is +0.01, with z along the axis of Vzz. These counts move charge from anions to cations, so they compare only between sites with like neighbours, and to about 0.03 electron. A positive imbalance makes Vzz more positive, but uneven p orbitals, which aren't counted, often outweigh it."]}, "run_times": {"this_property": ["r²SCAN single point with electric field gradients (6 atoms, 3,888 k-points): 16 s on 16 vCPUs (AMD EPYC).", "r²SCAN single point with electric field gradients (6 atoms, 1,920 k-points): 32 s on 4 vCPUs (AMD EPYC).", "r²SCAN single point (6 atoms, 936 k-points): 20 s on 4 vCPUs (AMD EPYC).", "Together these used 7.7 vCPU-minutes."]}}